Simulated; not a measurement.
{"formula": "C5H10Cl2CuN4", "space_group": "P-1", "property": "relaxed structure and formation energy", "method": {"name": "r²SCAN+rVV10", "program": "dft", "known_error": "On molecular and organic crystals with hydrogen in our tests, none with a Hubbard U, it put 14 formation energies 0.1 eV per atom below their measured enthalpies, and made volumes 5% too small, on average. Its competing phases and elements may have used any of our builds. Put on one zero, their energies agreed within 0.13 meV per atom in nine of ten, but about one magnetic run in fifty ended in another state."}, "notes": ["The hull is built from a list of measured and predicted phases of these elements, in the same method. Most of those were relaxed by a learned potential and then loosely by DFT, which in a few left the potential's cell as it was.", "In our tests the cohesive energies of 22 transition metals missed by 0.4 eV per atom on average, and a compound carries its elements' errors in proportion.", "The formation energy leaves out zero-point energy, which matters with so much hydrogen.", "An organic compound can lie far above the hull and still keep, since its bonds change only over high barriers.", "The groups are judged by their atoms' distances, and leave out bonds to metals.", "A label such as C1 counts that element's sites, in the structure's order.", "The formation energy is relative to fcc Cu, graphite, N₂ molecules, H₂ molecules and Cl₂ molecules.", "Our list of phases has no other structure of this formula, so none was compared.", "r²SCAN binds monovalent Cu in halides too weakly against divalent Cu and the metal, by 0.3 to 0.5 eV for each Cu atom in our tests against measurement. So it makes the real CuCl, CuBr and CuI unstable, and halides with less Cu too stable.", "Without a U, the gap in r²SCAN+rVV10 of a compound with moments on an open d shell can be several times too narrow.", "r²SCAN+rVV10 can choose the wrong magnetic order, or give one to a crystal that really has none."], "caution": "Some of these results are doubtful; see the notes after them.", "values": {"formation_energy_eV_per_atom": -0.161, "energy_above_hull_meV_per_atom": 276, "cohesive_energy_eV_per_atom": 4.15, "band_gap_eV": 1.3, "gap_is_direct": false, "least_direct_gap_eV": 1.32, "density_g_per_cm3": 1.84, "volume_Å3_per_atom": 10.7, "magnetic_order": "ferromagnetic", "kind_of_order_is_decided_in_this_method": false, "net_moment_μB_per_formula_unit": 1.0, "covalent_groups_of_non_metals_per_formula_unit": {"C5H10N4": 1}, "dimensions_of_bonding": 1, "is_polar": false, "nearest_neighbours_Å": {"C–H": 1.07, "N–N": 1.31, "C–N": 1.32, "Cu–N": 1.99, "Cu–Cl": 2.27}, "neighbours": {"Cu": "1 N at 1.99 Å and 4 Cl (3 at 2.27 to 2.29 and 1 at 2.61 Å) [CuNCl₄ square pyramid]", "C1, C3 and C4": "3 H at 1.09 Å and 1 C at 1.52 to 1.53 Å", "C2": "1 N at 1.50 Å and 3 C (2 at 1.52 and 1 at 1.53 Å)", "C5": "1 H at 1.07 Å and 2 N at 1.32 and 1.35 Å (N–C–N 111°)", "N1": "2 N at 1.31 and 1.32 Å (105° apart)", "N2": "2 N at 1.31 and 1.33 Å (114° apart) and 1 C at 1.50 Å", "N3": "1 N at 1.32 Å, 1 C at 1.35 Å (N–N–C 107°) and 1 Cu at 1.99 Å", "N4": "1 C at 1.32 Å and 1 N at 1.33 Å (C–N–N 102°)", "H1, H2, H3, H4, H5, H6, H7, H8, H9 and H10": "1 C at 1.07 to 1.09 Å", "Cl1": "2 Cu at 2.28 and 2.29 Å (95° apart)", "Cl2": "2 Cu at 2.27 and 2.61 Å (89° apart)"}, "shortest_distances_of_other_pairs_Å": {"Cu–Cu": 3.37}, "lowest_mixture_of_other_formulas": [{"formula": "NH4Cl", "space_group": "P-43m", "share_of_atoms": 0.545, "formation_energy_eV_per_atom": -0.706, "structure_is_from": "the Materials Project"}, {"formula": "C3H6N6", "space_group": "P2_1/c", "share_of_atoms": 0.227, "formation_energy_eV_per_atom": -0.23}, {"formula": "C", "share_of_atoms": 0.182}, {"formula": "Cu", "share_of_atoms": 0.045}], "energy_above_that_mixture_meV_per_atom": 276}, "measured": ["Measured at an unlisted temperature: a = 6.105 Å, b = 9.598 Å, c = 9.813 Å, α = 108.92°, β = 106.90° and γ = 97.39° (Lyakhov et al., Acta Crystallographica E, 2003; COD 2202249). The relaxed volume is 6.7% smaller. In the measured cell, the relaxed fractional coordinates put every atom but H within 0.15 Å of its measured place, and every H within 0.30 Å. A measured place of H is often rough, above all where it was found with X-rays, which hardly see H and put it too near the atom that it is bonded to.", "Measured: volume 11.46 Å³/atom (293 K, diffraction)."], "structure": {"cell": {"a": 5.977, "b": 9.313, "c": 9.487, "alpha": 107.23, "beta": 106.52, "gamma": 97.24}, "sites": [["Cu", "2i", 0.226, 0.4094, 0.4933], ["C", "2i", 0.0781, 0.7237, 0.0279], ["C", "2i", 0.0588, 0.1897, 0.8755], ["C", "2i", 0.1333, 0.2767, 0.7768], ["C", "2i", 0.2754, 0.154, 0.9782], ["C", "2i", 0.415, 0.1224, 0.3925], ["N", "2i", 0.0347, 0.0863, 0.2844], ["N", "2i", 0.1086, 0.9605, 0.2363], ["N", "2i", 0.2292, 0.1914, 0.3844], ["N", "2i", 0.3432, 0.9759, 0.3], ["H", "2i", -0.0222, 0.2995, 0.7002], ["H", "2i", 0.044, 0.3835, 0.0577], ["H", "2i", 0.1401, 0.7902, 0.9633], ["H", "2i", 0.2312, 0.6967, 0.1015], ["H", "2i", 0.2299, 0.2124, 0.7076], ["H", "2i", 0.2211, 0.0827, 0.0409], ["H", "2i", 0.2534, 0.3879, 0.8546], ["H", "2i", 0.3765, 0.0948, 0.9095], ["H", "2i", 0.3913, 0.2631, 0.0646], ["H", "2i", 0.4028, 0.8194, 0.5357], ["Cl", "2i", 0.1663, 0.6264, 0.655], ["Cl", "2i", 0.4009, 0.5465, 0.3312]], "relaxed_in": "r²SCAN+rVV10", "before_relaxation": {"source": "a measured one from the Crystallography Open Database", "space_group": "P-1", "cell": {"a": 6.105, "b": 9.598, "c": 9.813, "alpha": 108.92, "beta": 106.9, "gamma": 97.39}, "sites": [["Cu", "2i", 0.2241, 0.4141, 0.4936], ["C", "2i", 0.0642, 0.7275, 0.0382], ["C", "2i", 0.069, 0.185, 0.8697], ["C", "2i", 0.1393, 0.2653, 0.7736], ["C", "2i", 0.2789, 0.153, 0.9719], ["C", "2i", 0.401, 0.1278, 0.394], ["N", "2i", 0.0305, 0.0903, 0.2848], ["N", "2i", 0.0982, 0.9654, 0.2408], ["N", "2i", 0.2226, 0.1962, 0.3855], ["N", "2i", 0.329, 0.9829, 0.3036], ["H", "2i", 0.0004, 0.2756, 0.7044], ["H", "2i", 0.0365, 0.3704, 0.0323], ["H", "2i", 0.1124, 0.7827, 0.9816], ["H", "2i", 0.2011, 0.7146, 0.1069], ["H", "2i", 0.2215, 0.2071, 0.7155], ["H", "2i", 0.225, 0.0931, 0.0228], ["H", "2i", 0.2407, 0.3641, 0.8401], ["H", "2i", 0.3599, 0.0984, 0.9102], ["H", "2i", 0.3846, 0.2472, 0.0475], ["H", "2i", 0.4427, 0.8231, 0.5437], ["Cl", "2i", 0.1618, 0.6258, 0.6557], ["Cl", "2i", 0.4075, 0.5402, 0.3359]]}}, "notes_on_the_results": {"notes": ["DFT reaches this structure both by itself and after a learned potential has taken the relaxation's first steps. No distortion of lower symmetry was looked for, except any that an order of spins or orbitals brings, so the crystal may be unstable against one.", "Its volume ends 7% smaller than in the measured structure from which it began. The calculation leaves out thermal and zero-point expansion.", "Through its 1 N and 4 Cl, Cu shares edges with 2 Cu. That count leaves out C.", "The strongest bonds, judged by their lengths, form chains, and the shortest contact between those is H–H at 2.53 Å. Between atoms other than H it is C–N at 3.31 Å.", "The relaxed crystal is itself among the listed phases, and the Materials Project or the COD lists a sample in its space group.", "The magnetic order is undecided, since the lowest states are too close to rank with confidence.", "The band gap runs from the top of the valence bands at Γ in the majority spin to the bottom of the conduction bands at the zone-boundary point k = (−0.5, 0.5, 0.5) in the other. The least direct gap within one spin lies at the zone-boundary point k = (0, 0.5, 0). Here k is in the reciprocal axes of the conventional cell."]}, "run_times": {"relaxation_and_ground_state": ["The learned potential PET-MAD, first guess at the structure, which DFT may not use (44 atoms): 30 s on 4 vCPUs (AMD EPYC).", "r²SCAN+rVV10 single point, 21 runs: from 5 s (44 atoms, 16 k-points, light settings) to 18 s (44 atoms, 24 k-points, spin-polarised) on 16 vCPUs (AMD EPYC), summing to 4.7 min.", "r²SCAN+rVV10 relaxation, 4 runs (spin-polarised): from 37 s (44 atoms, 12 k-points, 14 steps) to 72 s (44 atoms, 24 k-points, 14 steps) on 16 vCPUs (AMD EPYC), summing to 3.4 min.", "r²SCAN+rVV10 single point with band energies, 2 runs (44 atoms, 96 k-points, spin-polarised): 43 s (bands at 69 k-points) and 44 s (bands at 37 k-points) on 16 vCPUs (AMD EPYC).", "Together these used 2.6 vCPU-hours."]}}